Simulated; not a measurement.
{"material": "amorphous SiO₂/largely crystalline HfO₂ with an oxide layer of Na", "family": "dipole layers between amorphous silica and largely crystalline hafnia", "design": {"dopant": "Na", "codopant": null, "share": 50}, "added_cations_1e14_per_cm2": {"Na": 7.26}, "method": "Learned potentials made this structure. NEP89 quenched the two films, and PET-MAD relaxed them, and then, with every mass set to 25 u, melted the middle of the stack at 5000 K, held it at 3200 K for 4.5 ps, cooled it to 1400 K in 9 ps and then to 100 K, and relaxed it. r²SCAN at 500 eV (PAW, Γ point, dipole correction) then relaxed it for up to 12 steps, towards 0.12 eV/Å. Atoms tagged 0 stayed where the potentials put them, and those tagged 2 moved as one body. The undoped stacks' and crystalline oxides' values were calculated beforehand in the DFT code, with the same PAW files. A threshold shift is the vacuum step of a blank, which is the same stack with a layer of HfO₂, less this stack's.", "check_against_measurements": "This method missed its check: for six elements, differences between mean shifts were 0.32 V off, where 0.25 was allowed and predicting no change gives 0.44. That supports a large change's direction, and not its size. The other quantities are unchecked. No measured shift was compared for Na.", "limits": "There is no silicon channel, gate metal or fixed charge, and the layer was put at the interface by hand. The potentials have no explicit long-range electrostatics. PET-MAD's energies favour large dipoles more than r²SCAN's do, so it probably exaggerates differences between layers. The slab's free faces can set its gap. The melt's height is fixed by an assumed volume for each oxide, which the added thickness mostly repeats.", "note": "This is one small glass. Its step scatters from glass to glass by 0.6 to 1.2 V, depending on the layer, so only the mean of many is a prediction. A state's shares are as the DFT code divides it among the atoms, and another division would give other shares.", "zero_of_the_shifts": "The blank only adds HfO₂ to HfO₂, which should shift nothing, yet its vacuum step lies 0.26 ± 0.05 V from that of the stack with no layer, for an unknown cause. So the zero of these shifts is unsure by about that much, and those from the blank were mostly more negative than the measured ones.", "threshold_shift_of_all_cells_V": {"mean": -1.595, "standard_error": 0.097, "cells": 127, "mean_from_the_stack_with_no_layer": -1.33}, "r2SCAN": {"vacuum_step_hafnia_less_silica_eV": -0.278, "slab_gap_eV": 3.962, "highest_filled_state_shares": {"O": 0.94, "Si": 0.0, "Hf": 0.05, "Na": 0.01}, "lowest_empty_state_shares": {"O": 0.64, "Si": 0.17, "Hf": 0.03, "Na": 0.15}, "threshold_shift_V": -1.216, "largest_force_left_eV_per_angstrom": 0.112, "dopants": {"Na": {"effective_coordination_number": 3.76, "oxygen_bond_angstrom": 2.359, "share_of_its_oxygens_on_Si": 0.48, "share_of_its_oxygens_on_Hf": 0.52}}, "Si_O_Si_bridges": 47, "oxygens_on_one_Si": 3, "O_O_bonds": 0}, "HSE06_on_that_structure": {"vacuum_step_hafnia_less_silica_eV": -0.409, "slab_gap_eV": 4.949}, "structure_from_the_learned_potentials": {"cell_angstrom": [10.5, 10.5, 28.0], "elements": "O Si Si O O Si Si O O Si O O Si O O O O O Si O O O O O O O O O Si O O Si O O O Si Si O O O Si O O O Si O O Si O O Si Si Si O Si O O O O Si O O Si Si Si O Si Si O O O O Hf Hf O Hf Hf O O O Hf Hf O O O O O O O O O O Hf O O O Hf Hf Hf O O O O O O Hf O Hf O O O O O O O O O Hf Hf Hf O O O Hf O O O Hf O O Hf Hf Hf O O Hf O O Hf O O Hf O Hf O Na Na Na O Na Na O Na Na Na O", "tags": "100010111110100100110000101010101110111100001000010111000110101000100110121112112212122212122221121221112221121211222221211111121211212222111122111111111111", "positions_angstrom": [[10.421, 0.064, 9.903], [2.773, 7.508, 6.011], [5.548, 6.995, 6.815], [3.584, 1.217, 7.756], [2.561, 2.076, 10.017], [3.217, 6.475, 8.522], [10.31, 4.969, 10.513], [2.73, 3.044, 12.445], [3.997, 10.317, 9.97], [3.331, 9.897, 11.416], [8.21, 2.55, 9.107], [2.497, 7.604, 7.611], [2.407, 1.542, 13.082], [8.548, 8.969, 5.853], [0.393, 4.509, 6.59], [10.19, 8.858, 12.07], [6.854, 7.806, 7.327], [10.115, 5.268, 8.953], [3.818, 1.293, 9.326], [4.065, 8.496, 11.805], [9.142, 8.653, 8.424], [6.147, 5.694, 6.054], [2.276, 0.732, 5.624], [8.913, 0.657, 7.39], [1.294, 4.362, 10.764], [10.33, 0.14, 5.246], [0.922, 1.11, 12.538], [8.212, 4.478, 7.297], [0.168, 10.415, 11.569], [4.796, 1.503, 5.474], [9.158, 3.972, 11.098], [2.027, 4.667, 6.544], [3.179, 6.783, 10.082], [9.158, 0.568, 11.956], [5.173, 2.11, 9.678], [0.05, 9.358, 8.844], [5.316, 3.72, 9.497], [3.589, 0.54, 12.534], [6.638, 9.972, 12.002], [1.77, 9.715, 11.283], [6.69, 4.342, 6.754], [7.545, 0.778, 5.13], [4.416, 7.71, 5.859], [2.776, 3.269, 6.134], [7.636, 0.491, 11.391], [5.593, 3.934, 7.897], [2.401, 5.958, 5.576], [9.656, 5.201, 7.405], [9.346, 6.672, 6.794], [7.304, 2.121, 11.577], [8.824, 0.057, 5.858], [2.649, 3.472, 10.864], [0.51, 7.722, 11.26], [0.688, 8.071, 9.676], [1.202, 10.078, 5.951], [2.55, 5.073, 8.032], [4.798, 6.534, 8.176], [10.061, 6.35, 11.321], [3.948, 4.246, 10.216], [6.364, 1.635, 5.887], [6.619, 4.283, 10.292], [6.475, 1.238, 7.469], [7.836, 3.222, 10.534], [3.366, 1.736, 6.241], [7.773, 1.135, 8.453], [0.888, 9.844, 7.542], [3.342, 6.985, 11.707], [8.456, 7.984, 7.119], [6.737, 3.186, 5.642], [4.043, 5.961, 12.637], [7.521, 0.172, 9.722], [1.851, 8.677, 5.358], [2.442, 6.018, 17.221], [4.559, 2.271, 22.444], [5.901, 2.269, 18.83], [7.807, 2.4, 18.99], [1.291, 8.789, 18.657], [2.808, 1.123, 22.868], [2.462, 1.54, 14.674], [1.199, 9.957, 16.936], [2.806, 10.188, 21.341], [6.312, 10.187, 21.339], [0.877, 4.448, 16.988], [4.559, 3.524, 20.862], [6.291, 8.42, 17.314], [6.311, 8.814, 22.809], [9.809, 8.813, 22.82], [8.07, 8.776, 20.858], [8.315, 7.385, 18.471], [2.807, 6.375, 22.87], [8.014, 0.75, 17.825], [4.559, 0.799, 21.053], [9.806, 4.933, 21.345], [8.058, 6.052, 21.05], [6.31, 1.122, 22.867], [2.874, 10.056, 19.223], [7.968, 9.3, 18.616], [4.558, 7.522, 22.441], [4.561, 9.09, 18.442], [1.051, 8.776, 20.858], [8.061, 3.526, 20.861], [9.943, 9.835, 19.129], [8.56, 5.827, 16.445], [9.862, 2.072, 18.969], [1.058, 0.803, 21.052], [2.805, 4.935, 21.348], [4.557, 6.049, 21.055], [0.884, 3.439, 18.784], [6.221, 9.99, 19.315], [6.31, 3.564, 22.815], [1.4, 1.82, 17.748], [8.061, 0.802, 21.049], [8.951, 9.25, 16.567], [0.774, 7.164, 17.768], [1.058, 3.524, 20.865], [2.804, 8.815, 22.809], [6.309, 6.374, 22.868], [8.061, 2.269, 22.443], [6.309, 4.936, 21.344], [9.678, 4.061, 15.98], [4.56, 8.774, 20.858], [6.376, 4.897, 19.215], [3.194, 7.65, 18.291], [4.605, 3.817, 18.501], [1.768, 7.174, 12.141], [2.699, 4.473, 19.132], [9.838, 4.801, 19.273], [8.06, 7.522, 22.44], [4.23, 10.172, 16.813], [9.804, 3.562, 22.819], [10.061, 0.744, 17.313], [2.805, 1.029, 16.58], [1.055, 7.523, 22.442], [4.362, 5.237, 17.14], [9.806, 6.37, 22.87], [9.809, 10.184, 21.343], [9.808, 1.118, 22.87], [1.056, 6.05, 21.054], [8.152, 5.477, 18.465], [8.108, 3.618, 17.459], [2.4, 6.52, 15.406], [7.757, 7.689, 16.168], [2.808, 3.564, 22.82], [1.058, 2.269, 22.447], [3.968, 2.494, 17.113], [4.651, 5.967, 14.849], [1.747, 5.238, 13.651], [5.99, 8.934, 10.047], [7.05, 7.363, 14.436], [5.7, 8.791, 13.482], [9.607, 2.322, 13.346], [9.772, 2.039, 15.829], [8.481, 6.066, 13.16], [0.763, 8.147, 15.569], [5.967, 1.158, 16.837], [9.888, 4.485, 14.148]]}, "structure_after_r2SCAN": {"cell_angstrom": [10.5, 10.5, 28.0], "elements": "O Si Si O O Si Si O O Si O O Si O O O O O Si O O O O O O O O O Si O O Si O O O Si Si O O O Si O O O Si O O Si O O Si Si Si O Si O O O O Si O O Si Si Si O Si Si O O O O Hf Hf O Hf Hf O O O Hf Hf O O O O O O O O O O Hf O O O Hf Hf Hf O O O O O O Hf O Hf O O O O O O O O O Hf Hf Hf O O O Hf O O O Hf O O Hf Hf Hf O O Hf O O Hf O O Hf O Hf O Na Na Na O Na Na O Na Na Na O", "tags": "100010111110100100110000101010101110111100001000010111000110101000100110121112112212122212122221121221112221121211222221211111121211212222111122111111111111", "positions_angstrom": [[10.424, 0.082, 9.883], [2.773, 7.508, 6.011], [5.548, 6.995, 6.815], [3.584, 1.217, 7.756], [2.561, 2.126, 9.986], [3.217, 6.475, 8.522], [10.32, 5.002, 10.518], [2.767, 3.078, 12.401], [3.995, 10.344, 9.968], [3.327, 9.918, 11.407], [8.216, 2.553, 9.093], [2.497, 7.604, 7.611], [2.435, 1.597, 13.052], [8.548, 8.969, 5.853], [0.393, 4.509, 6.59], [10.197, 8.899, 12.064], [6.854, 7.806, 7.327], [10.115, 5.268, 8.953], [3.819, 1.322, 9.326], [4.061, 8.52, 11.809], [9.142, 8.653, 8.424], [6.147, 5.694, 6.054], [2.276, 0.732, 5.624], [8.913, 0.657, 7.39], [1.316, 4.42, 10.749], [10.33, 0.14, 5.246], [0.949, 1.152, 12.515], [8.212, 4.478, 7.297], [0.181, 10.457, 11.552], [4.796, 1.503, 5.474], [9.186, 3.978, 11.074], [2.027, 4.667, 6.544], [3.168, 6.823, 10.067], [9.178, 0.622, 11.933], [5.176, 2.131, 9.685], [0.05, 9.358, 8.844], [5.327, 3.738, 9.497], [3.598, 0.556, 12.53], [6.63, 10.074, 12.066], [1.768, 9.748, 11.266], [6.69, 4.342, 6.754], [7.545, 0.778, 5.13], [4.416, 7.71, 5.859], [2.776, 3.269, 6.134], [7.642, 0.546, 11.405], [5.593, 3.934, 7.897], [2.401, 5.958, 5.576], [9.656, 5.201, 7.405], [9.346, 6.672, 6.794], [7.311, 2.171, 11.564], [8.824, 0.057, 5.858], [2.663, 3.522, 10.836], [0.509, 7.749, 11.258], [0.695, 8.087, 9.671], [1.202, 10.078, 5.951], [2.55, 5.073, 8.032], [4.798, 6.534, 8.176], [10.041, 6.397, 11.289], [3.961, 4.286, 10.181], [6.364, 1.635, 5.887], [6.642, 4.313, 10.259], [6.475, 1.238, 7.469], [7.856, 3.252, 10.513], [3.366, 1.736, 6.241], [7.773, 1.135, 8.453], [0.888, 9.844, 7.542], [3.338, 7.008, 11.691], [8.456, 7.984, 7.119], [6.737, 3.186, 5.642], [4.026, 5.926, 12.559], [7.516, 0.187, 9.737], [1.851, 8.677, 5.358], [2.556, 6.336, 17.018], [4.674, 2.644, 22.198], [6.053, 2.632, 18.674], [7.958, 2.712, 18.783], [1.418, 9.09, 18.44], [2.923, 1.496, 22.623], [2.509, 1.661, 14.631], [1.308, 10.237, 16.728], [2.921, 10.562, 21.095], [6.426, 10.56, 21.094], [1.007, 4.756, 16.728], [4.673, 3.897, 20.617], [6.408, 8.704, 17.137], [6.426, 9.188, 22.564], [9.924, 9.187, 22.575], [8.184, 9.149, 20.612], [8.473, 7.718, 18.161], [2.921, 6.749, 22.624], [8.137, 1.062, 17.618], [4.674, 1.173, 20.808], [9.921, 5.307, 21.1], [8.173, 6.425, 20.804], [6.424, 1.496, 22.622], [3.01, 10.434, 18.929], [8.088, 9.624, 18.407], [4.673, 7.895, 22.195], [4.706, 9.35, 18.249], [1.165, 9.149, 20.612], [8.176, 3.899, 20.615], [10.061, 10.162, 18.892], [8.663, 6.14, 16.163], [9.984, 2.405, 18.776], [1.172, 1.176, 20.806], [2.92, 5.308, 21.102], [4.672, 6.422, 20.809], [0.996, 3.771, 18.549], [6.334, 10.343, 19.071], [6.425, 3.937, 22.57], [1.473, 2.133, 17.53], [8.175, 1.176, 20.803], [9.057, 9.595, 16.29], [0.882, 7.48, 17.546], [1.172, 3.898, 20.619], [2.919, 9.188, 22.563], [6.423, 6.747, 22.622], [8.175, 2.643, 22.197], [6.423, 5.309, 21.099], [9.779, 4.365, 15.768], [4.674, 9.148, 20.612], [6.468, 5.309, 18.973], [3.294, 7.94, 18.151], [4.723, 4.141, 18.302], [1.768, 7.207, 12.125], [2.804, 4.819, 18.897], [9.956, 5.153, 19.022], [8.175, 7.895, 22.195], [4.399, 10.381, 16.578], [9.919, 3.935, 22.573], [10.179, 1.047, 17.09], [2.942, 1.231, 16.53], [1.17, 7.896, 22.196], [4.468, 5.516, 16.902], [9.92, 6.743, 22.624], [9.924, 10.557, 21.097], [9.923, 1.492, 22.624], [1.171, 6.424, 20.808], [8.26, 5.811, 18.219], [8.212, 3.954, 17.238], [2.553, 6.886, 15.22], [7.864, 8.019, 15.947], [2.923, 3.938, 22.574], [1.172, 2.642, 22.201], [4.089, 2.74, 16.991], [4.818, 6.222, 14.714], [1.874, 5.332, 13.686], [5.994, 8.921, 10.249], [7.004, 7.654, 14.294], [5.514, 9.231, 13.712], [9.68, 2.457, 13.294], [9.846, 2.345, 15.62], [8.486, 6.308, 13.15], [0.832, 8.448, 15.358], [6.07, 1.444, 16.719], [9.988, 4.727, 13.931]]}, "run_times": ["melt and quench of 2 cells with the learned potential PET-MAD, 64 runs (156 atoms): 2,113 to 5,849 s each on 4 vCPUs (AMD EPYC, Intel Xeon).", "r²SCAN relaxation, 127 runs (156 atoms): 108 to 734 s each on 16 vCPUs (AMD EPYC, Intel Xeon).", "HSE06 single point, 4 runs (156 atoms): 373 to 751 s each on 16 vCPUs (AMD EPYC, Intel Xeon)."]}